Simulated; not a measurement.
{"formula": "NaInF4", "space_group": "P3_1", "property": "Bader charges", "method": {"name": "r²SCAN, with Bader's analysis of the density", "program": "our DFT code", "known_error": "In our tests on over 100 crystals, our DFT code's and VASP's mean charges of an element differed by 0.01 e in the median, and by about 0.3 e at most, in perchlorates, where our DFT code's match a calculation with all the electrons."}, "notes": ["A Bader charge is not an oxidation state: in a salt it's usually smaller, and in an alloy it also counts how the atoms share the space.", "Our own script averages the atoms' charges, and gives any maximum of the density on a bond between two like atoms of a non-metal or metalloid to those atoms.", "The remaining notes are on the crystal's structure and ground state.", "The gap of a halide in r²SCAN is typically 25 to 35% too narrow, by our tests."], "values": {"mean_charges_e": {"Na": 0.92, "In": 2.22, "F": -0.78}, "mean_basin_volumes_Å3": {"Na": 8.7, "In": 10.8, "F": 14.7}}, "structure": {"cell": {"a": 7.603, "c": 9.371}, "sites": [["Na", "3a", 0.0058, 0.1721, 0], ["Na", "3a", 0.1644, 0.5001, 0.6971], ["In", "3a", 0.0329, 0.6914, 0.0235], ["In", "3a", 0.5017, 0.1518, 0.0297], ["F", "3a", 0.0087, 0.2315, 0.2464], ["F", "3a", 0.1511, 0.4717, 0.451], ["F", "3a", 0.1688, 0.5305, 0.9433], ["F", "3a", 0.1783, 0.0392, 0.4139], ["F", "3a", 0.3353, 0.2553, 0.1465], ["F", "3a", 0.3657, 0.3598, 0.5958], ["F", "3a", 0.5211, 0.3941, 0.9068], ["F", "3a", 0.5774, 0.1923, 0.7183]], "relaxed_in": "r²SCAN", "starting_structure": "a calculated one from the Materials Cloud three-dimensional crystals database, as copied in the data set Massive Atomic Diversity"}, "ground_state": {"method": "r²SCAN", "program": "our DFT code", "energy_above_hull_meV_per_atom": 0, "magnetic_order": "none"}, "run_times": {"this_property": ["Our DFT code, r²SCAN single point with Bader charges (36 atoms, 81 k-points): 20 s on 16 vCPUs (AMD EPYC)."]}}